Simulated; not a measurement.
{"formula": "BaCuSbTe3", "space_group": "P2_1/m", "property": "spin–orbit splittings at the band edges", "method": {"name": "r²SCAN with spin–orbit coupling", "program": "dft", "known_error": "In our tests on 11 semiconductors with no atom heavier than tellurium, r²SCAN's split-off energies were typically 5% under the measured ones (in Carrier and Wei, arXiv:cond-mat/0403409), while its gaps are usually too narrow, and its spin splittings have had only one test against measurement (Sakano et al., arXiv:1205.3005)."}, "notes": ["The bands, and so the gap, were made self-consistent with spin–orbit coupling, with no atom moved.", "The crystal has an inversion, which with time reversal keeps every level twofold, so no band's spins are split.", "Coordinates of k are in the reciprocal axes of the conventional cell.", "The remaining notes are on the crystal's structure and ground state.", "r²SCAN+rVV10 puts Cu's and Ag's filled d levels too high, so such a compound's gap is typically 0.6 to 1.1 eV too narrow, and can close.", "With spin–orbit coupling a gap in r²SCAN+rVV10 is usually too narrow, so it needn't be nearer the real one than the gap without."], "structure": {"cell": {"a": 9.437, "b": 4.387, "c": 9.653, "beta": 104.2}, "sites": [["Ba", "2e", 0.1794, 0.25, 0.2498], ["Cu", "2e", 0.0658, 0.25, 0.5717], ["Sb", "2e", 0.6642, 0.25, 0.1473], ["Te", "2e", 0.1156, 0.25, 0.8661], ["Te", "2e", 0.5533, 0.25, 0.8223], ["Te", "2e", 0.7832, 0.25, 0.4703]], "relaxed_in": "r²SCAN+rVV10", "starting_structure": "a calculated one from the Alexandria database"}, "values": {"r²SCAN_gap_without_the_coupling_eV": 0.57, "r²SCAN_gap_with_the_coupling_eV": 0.42, "valence_top_at": "near k = (0, 0, 0.33)", "conduction_bottom_at": "zone-boundary point k = (0.5, 0, 0)", "valence_spin_splitting_meV": 0, "valence_spin_splitting_coefficient_α_eV_Å": 0, "conduction_spin_splitting_meV": 0, "conduction_spin_splitting_coefficient_α_eV_Å": 0}, "ground_state": {"method": "r²SCAN+rVV10", "program": "dft", "energy_above_hull_meV_per_atom": 40, "magnetic_order": "none"}, "notes_on_the_results": {"notes": ["Without the coupling, neither edge is a threefold level that lies clear of the other bands, so no split-off energy is given."]}, "run_times": {"this_property": ["r²SCAN single point, 2 runs (12 atoms): 15 s (24 k-points) and 41 s (100 k-points) on 4 vCPUs (Intel Xeon).", "r²SCAN single point with band energies, 2 runs (12 atoms, 60 k-points): 6 s (bands at 36 k-points) and 29 s (bands at 113 k-points) on 16 vCPUs.", "r²SCAN+SOC single point with band energies (12 atoms, 36 k-points, with a search for the band edges over many further k-points): 24 s on 16 vCPUs (Intel Xeon).", "Together these used 19 vCPU-minutes."]}}